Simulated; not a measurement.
{"property": "formation energy and charge levels of a defect in a 2D semiconductor or insulator", "host": "monolayer h-BN (honeycomb)", "formula": "BN", "defect": "Cu on a site of N", "symbol": "Cu_N", "series": ["Atoms on a site of N, in monolayer h-BN, with what is put in changing", "Monolayers with Cu on the site of an anion, with the host changing"], "method": "Plane-wave PAW DFT in our DFT code, on a free-standing monolayer that repeats only in its plane, with no symmetry and no vibrations. r²SCAN+rVV10 made 70 rough relaxations in a cell of 50 sites at one k-point, from different sites, remade bonds, random moves and net spins, and from the lowest neutral shapes among 120 relaxations in the learned potential PET-MAD and in another. r²SCAN+rVV10 relaxed the lowest few at each charge in the main cell of 162 sites at Γ, and HSE06, which has no dispersion here, relaxed the lowest few of those, and each charge's shape at the next. r²SCAN+rVV10 also tried HSE06's lowest. rev-vdW-DF2 relaxed only r²SCAN+rVV10's lowest, or failing that HSE06's. Each of these three functionals has its own lattice, which is held. Forces were brought under 0.025 eV/Å. The charges from −2 to +2 were tried. The screened hybrid is a single point on HSE06's structure. It is r²SCAN with a share of exact exchange that follows the sheet's calculated screening, from 18% at short range to 100% at long range. Spin–orbit coupling is only in the values that name it, which are single points with any moment along the normal. Each listed charge's lowest state in the main cell was tested by our DFT code's search for lower electronic states. A charged cell is corrected to a lone defect by our own form of the dielectric-slab correction (after Komsa and others, Phys. Rev. X 4, 031044), with r²SCAN+rVV10's static polarisabilities and the far atoms' potentials.", "lab_check_and_known_error": "This kind missed its lab check for levels, sites and ionisation energies, and passed it for the type of doping. The levels were measured by tunnelling in Mo and W dichalcogenides on substrates, while these sheets are free, and are themselves uncertain by 0.1 to 0.35 eV. With spin–orbit shifts added, HSE06's one-electron levels missed 21 measured depths by 0.30 eV on average (14% of the gap, against a mark of 10%), mostly by being shallower, and ordered 87% of clearly different pairs rightly. Its charge transition levels missed 12 by 0.29 eV (15%), the screened hybrid's by 0.27 (14%), and both ordered only 55% rightly. HSE06 had the measured type of doping in 24 of 26 cases, and the site, shape or spin in 10 of 14, some of them measured on thicker crystals, and two hosts' ionisation energies missed by 3% on average. Before doubtful measurements were set aside those were 25 of 29, 10 of 15 and, for three hosts, 6%. No formation energy was checked against a measurement. In r²SCAN+rVV10, and mostly in Mo and W dichalcogenides, a cell about twice as large moved formation energies and levels by 0.02 eV on average (under 1% of the mean energy or gap), though a shallow carrier's can move by 0.2. In that functional VASP repeated 49 formation energies to 0.02 eV on average (0.7% of their mean size), and 99 levels to under 0.01 eV (0.3% of the gap). In 59 cases from across this kind, a search with three times the starts found an HSE06 state that was over 0.1 eV lower (4% of a typical gap) at 10 of 195 charges, by up to 0.85 eV, though at none in a Mo or W dichalcogenide.", "definitions": "A defect counts as named while its guests stay near their sites and no other atom leaves its own by most of a bond. Other defects of the same atoms, such as swaps, weren't searched in full. Charge transition levels are thermodynamic, between the lowest shapes and spins found at each charge, and include the weakly screened energy of charging a sheet in vacuum. Of the band gaps, only the screened hybrid's and G₀W₀'s have that energy too, so a level just beyond another method's edge (a negative depth) can be inside a free sheet's gap. The screened hybrid's depths can be a few tenths of an eV too large, as its gap is mostly wider than G₀W₀'s and lacks spin–orbit coupling. A substrate or a dielectric would narrow the gap, and make donors and acceptors shallower. A carrier spreads over the cell if its mean weight on the outer half of the atoms is over 60% of that on all. A charge that is only such a carrier isn't counted, and a method that doesn't hold a charge has no value for its levels. A defect that is positive at mid-gap acts as a donor, and one that is negative as an acceptor, while a neutral one may still be a deep trap. There two charges are given where a level lies within 0.1 eV, and a neutral defect's spread carrier counts as given up. The screening length is 2π times the in-plane polarisability. One-electron levels are Kohn–Sham eigenvalues above that method's valence band, aligned by the far atoms with no charge correction. They're among the ten bands on either side of the last filled one, less those that spread over the cell. Without spin or spin–orbit coupling each holds two electrons. HSE06's solid reservoirs have r²SCAN+rVV10's cells, which are scaled to its own minimum unless they hold layers, chains or molecules. In a limit that is rich in one of the host's elements, the monolayer sets the other's, and no further compound is considered. A method in which the monolayer is unstable against its elements has no such limits. Heights count from the bent sheet, and nearest atoms are in Å from the defect's middle, with z along the normal. Moments are Hirshfeld's. A small v is a vacancy.", "notes": ["The bottom of this sheet's conduction band is a weakly bound state near the vacuum level, so depths from it are less sure.", "Cu_N(-1) bends or strains the whole cell, so its energy depends on the cell's size.", "At the charge -2, HSE06 didn't hold a further electron at the defect."], "host_values": {"lattice_constants_Å": {"HSE06": [2.495], "r²SCAN+rVV10": [2.499], "rev-vdW-DF2": [2.509]}, "bonds_in_HSE06_Å": {"B–N": [1.44]}, "band_gap_eV": {"HSE06": 5.67, "screened hybrid": 7.72, "r²SCAN+rVV10": 5.21, "rev-vdW-DF2": 4.36, "r²SCAN+rVV10 with spin–orbit coupling": 5.21, "G₀W₀ from r²SCAN, on HSE06's structure": 7.34}, "valence_band_from_the_vacuum_eV": {"HSE06": -6.57, "screened hybrid": -7.85, "r²SCAN+rVV10": -6.04, "rev-vdW-DF2": -5.97, "r²SCAN+rVV10 with spin–orbit coupling": -6.04}, "static_screening_length_in_r²SCAN+rVV10_Å": 8.6, "formation_energy_eV_per_formula_unit": {"HSE06": -2.67, "r²SCAN+rVV10": -2.69, "rev-vdW-DF2": -2.55}}, "formation_energy_when_neutral_eV": {"from fcc Cu and N₂ gas": {"HSE06": 8.78, "r²SCAN+rVV10": 9.11, "rev-vdW-DF2": 8.43}, "on the two limits": "They are lower bounds, since a guest's own compounds with the host's elements may form first, which can raise them by several eV.", "B-rich, with Cu from fcc Cu": {"HSE06": 6.11, "r²SCAN+rVV10": 6.42, "rev-vdW-DF2": 5.88}, "N-rich, with Cu from fcc Cu": {"HSE06": 8.78, "r²SCAN+rVV10": 9.11, "rev-vdW-DF2": 8.43}}, "charge_with_the_Fermi_level_at_mid_gap": {"HSE06": "0", "screened hybrid": "0", "r²SCAN+rVV10": "0", "rev-vdW-DF2": "0"}, "charges_stable_within_the_gap": {"HSE06": [1, 0, -1], "screened hybrid": [2, 1, 0, -1]}, "charge_transition_levels": [{"transition": "(+2/+1)", "from_the_vacuum_eV": {"HSE06": -7.23, "screened hybrid": -7.36, "r²SCAN+rVV10": -7.26, "rev-vdW-DF2": -7.32, "r²SCAN+rVV10 with spin–orbit coupling": -7.26}, "above_the_valence_band_eV": {"HSE06": -0.66, "screened hybrid": 0.49, "r²SCAN+rVV10": -1.22, "rev-vdW-DF2": -1.35, "r²SCAN+rVV10 with spin–orbit coupling": -1.22}, "below_the_conduction_band_eV": {"HSE06": 6.33, "screened hybrid": 7.23, "r²SCAN+rVV10": 6.43, "rev-vdW-DF2": 5.71, "r²SCAN+rVV10 with spin–orbit coupling": 6.43}}, {"transition": "(+1/0)", "from_the_vacuum_eV": {"HSE06": -5.1, "screened hybrid": -4.99, "r²SCAN+rVV10": -4.88, "rev-vdW-DF2": -5.21, "r²SCAN+rVV10 with spin–orbit coupling": -4.88}, "above_the_valence_band_eV": {"HSE06": 1.47, "screened hybrid": 2.85, "r²SCAN+rVV10": 1.17, "rev-vdW-DF2": 0.76, "r²SCAN+rVV10 with spin–orbit coupling": 1.16}, "below_the_conduction_band_eV": {"HSE06": 4.2, "screened hybrid": 4.87, "r²SCAN+rVV10": 4.04, "rev-vdW-DF2": 3.6, "r²SCAN+rVV10 with spin–orbit coupling": 4.04}}, {"transition": "(0/-1)", "from_the_vacuum_eV": {"HSE06": -1.47, "screened hybrid": -1.58, "r²SCAN+rVV10": -1.61, "rev-vdW-DF2": -1.8, "r²SCAN+rVV10 with spin–orbit coupling": -1.61}, "above_the_valence_band_eV": {"HSE06": 5.1, "screened hybrid": 6.26, "r²SCAN+rVV10": 4.43, "rev-vdW-DF2": 4.17, "r²SCAN+rVV10 with spin–orbit coupling": 4.43}, "below_the_conduction_band_eV": {"HSE06": 0.57, "screened hybrid": 1.46, "r²SCAN+rVV10": 0.78, "rev-vdW-DF2": 0.19, "r²SCAN+rVV10 with spin–orbit coupling": 0.78}}], "agreement_of_the_methods": "HSE06, r²SCAN+rVV10 and rev-vdW-DF2 agree on the sign of the formation energy from the elements, and span 0.68 eV, or 7% of the largest. HSE06, screened hybrid, r²SCAN+rVV10 and rev-vdW-DF2 agree on its charge at mid-gap. From the vacuum, the 4 functionals' (+2/+1) levels span 0.13 eV, or 2% of HSE06's gap. From the vacuum, the 4 functionals' (+1/0) levels span 0.33 eV, or 6% of HSE06's gap. From the vacuum, the 4 functionals' (0/-1) levels span 0.33 eV, or 6% of HSE06's gap.", "states": [{"charge": 2, "method": "HSE06", "net_spin_μB": 0, "structure": "One Cu lies 1.40 Å along the normal from a site of N, with 3 B at 2.08 Å. The sheet bends by 0.4 Å across the cell.", "Bader_charges_e": ["Cu +0.13"], "one_electron_levels_in_the_gap_eV": {"HSE06": ["1.51: empty, 51% on Cu, 33% on B, 16% on N", "2.24 (×2): empty, 51% on B, 30% on Cu, 19% on N", "3.82: empty, 56% on B, 27% on Cu, 18% on N", "4.77 (×2): empty, 74% on B, 23% on N", "5.31 (×2): empty, 71% on B, 26% on N", "5.38: empty, 59% on B, 39% on N", "5.47: empty, 75% on B, 25% on N"], "r²SCAN+rVV10 with spin–orbit coupling": ["0.84 (×2): empty", "1.33 (×2): empty", "1.38 (×2): empty", "3.29 (×2): empty", "4.04 (×4): empty", "4.57 (×4): empty", "4.72 (×2): empty", "4.79 (×2): empty"]}, "charge_correction_eV": 3.65, "nearest_atoms": ["Cu 0.00 0.00 -1.78", "B 0.00 -1.61 -0.45", "B -1.40 0.81 -0.45", "B 1.40 0.81 -0.45", "N -1.25 2.18 -0.35", "N 1.26 -2.17 -0.35", "N 2.51 -0.01 -0.35", "N 1.25 2.18 -0.35", "N -2.51 -0.01 -0.35", "N -1.26 -2.17 -0.34", "B 2.53 -1.46 -0.30", "B 0.00 2.92 -0.30", "B -2.53 -1.46 -0.30"]}, {"charge": 1, "method": "HSE06", "net_spin_μB": 1, "structure": "One Cu lies 1.51 Å along the normal and 0.05 Å sideways from a site of N, with 3 B at 2.00 and 2.12 (×2) Å. The sheet bends by 0.3 Å across the cell.", "largest_moments_μB": ["Cu 0.42", "B 0.12", "B 0.12", "B 0.12"], "Bader_charges_e": ["Cu -0.03"], "one_electron_levels_in_the_gap_eV": {"HSE06": ["1.07: up, filled, 41% on B, 40% on Cu, 19% on N", "3.19: up, empty, 44% on Cu, 39% on B, 17% on N", "3.79: up, empty, 50% on B, 31% on Cu, 19% on N", "4.21: up, empty, 53% on B, 30% on Cu, 16% on N", "5.38: up, empty, 75% on B, 22% on N", "5.49: up, empty, 77% on B, 21% on N", "2.64: down, empty, 46% on B, 38% on Cu, 16% on N", "3.49: down, empty, 46% on B, 37% on Cu, 17% on N", "4.04: down, empty, 49% on B, 31% on Cu, 19% on N", "4.71: down, empty, 50% on B, 32% on Cu, 18% on N", "5.58: down, empty, 74% on B, 23% on N"], "r²SCAN+rVV10 with spin–orbit coupling": ["0.98: filled", "2.16: empty", "2.45: empty", "2.50: empty", "2.75: empty", "2.80: empty", "3.59: empty", "4.27: empty", "4.65 (×2): empty", "4.94 (×2): empty", "5.05 (×2): empty", "5.11 (×2): empty", "5.16 (×2): empty", "5.20: empty"]}, "charge_correction_eV": 0.9, "nearest_atoms": ["Cu 0.02 -0.01 1.77", "B 1.27 0.71 0.22", "B 0.02 -1.45 0.22", "B -1.40 0.81 0.63", "N 1.20 2.13 0.16", "N -1.24 -2.10 0.16", "N 2.48 -0.01 0.16", "N 1.25 -2.15 0.16", "N -1.28 2.19 0.36", "N -2.54 0.02 0.36", "B -0.04 2.89 0.22", "B -2.53 -1.42 0.22", "B 2.51 -1.45 0.13"]}, {"charge": 0, "method": "HSE06", "net_spin_μB": 0, "structure": "One Cu lies 1.84 Å along the normal from a site of N, with 3 B at 1.97 and 2.39 (×2) Å. Around a taken site of N, B–B has closed from 2.50 to 2.06 Å. The sheet bends by 0.5 Å across the cell.", "Bader_charges_e": ["Cu -0.03"], "one_electron_levels_in_the_gap_eV": {"HSE06": ["1.65: filled, 44% on B, 38% on Cu, 18% on N", "4.58: empty, 62% on Cu, 27% on B, 11% on N", "4.71: empty, 58% on B, 23% on Cu, 19% on N"], "r²SCAN+rVV10 with spin–orbit coupling": ["1.59 (×2): filled", "3.70 (×2): empty", "4.05 (×2): empty", "4.91 (×2): empty"]}, "nearest_atoms": ["Cu 0.00 0.00 -2.06", "B 0.12 -1.26 -0.03", "B 1.15 0.52 -0.03", "B -1.37 0.79 -0.89", "N 1.16 2.03 -0.03", "N -1.18 -2.01 -0.03", "N 1.28 -2.13 -0.07", "N 2.49 -0.04 -0.07", "N -1.28 2.17 -0.50", "N -2.52 0.03 -0.50", "B -0.04 2.83 -0.21", "B -2.47 -1.38 -0.21", "B 2.54 -1.47 -0.06"]}, {"charge": -1, "method": "HSE06", "net_spin_μB": 1, "structure": "One Cu lies 1.73 Å along the normal and 0.08 Å sideways from a site of N, with 3 B at 1.99 and 2.17 (×2) Å. Around a taken site of N, B–B has closed from 2.50 to 1.95 Å. The sheet bends by 0.7 Å across the cell.", "largest_moments_μB": ["Cu 0.34", "B 0.16", "B 0.11", "B 0.11"], "Bader_charges_e": ["Cu -0.20"], "one_electron_levels_in_the_gap_eV": {"HSE06": ["0.09: up, filled, 87% on Cu, 9% on N", "0.22: up, filled, 49% on Cu, 43% on N, 8% on B", "0.39: up, filled, 51% on Cu, 41% on N, 8% on B", "0.49 (×2): up, filled, 48% on N, 40% on Cu, 14% on B", "2.77: up, filled, 48% on B, 37% on Cu, 15% on N", "4.28: up, filled, 48% on B, 35% on Cu, 17% on N", "5.65: up, empty, 40% on Cu, 38% on B, 22% on N", "0.12: down, filled, 65% on Cu, 22% on N, 13% on B", "0.16: down, filled, 87% on Cu, 9% on N", "0.31: down, filled, 60% on Cu, 32% on N, 9% on B", "0.42: down, filled, 54% on Cu, 38% on N, 8% on B", "0.52: down, filled, 80% on N, 14% on B, 6% on Cu", "0.59: down, filled, 73% on Cu, 14% on B, 13% on N", "3.15: down, filled, 45% on B, 41% on Cu, 14% on N", "5.61: down, empty, 58% on B, 22% on Cu, 20% on N"], "r²SCAN+rVV10 with spin–orbit coupling": ["0.28: filled", "0.46 (×2): filled", "0.62: filled", "0.66 (×2): filled", "0.75: filled", "0.85: filled", "0.91: filled", "1.07: filled", "1.17: filled", "2.78: filled", "3.00: filled", "3.90: filled", "4.82: empty"]}, "charge_correction_eV": 0.95, "nearest_atoms": ["Cu -0.04 -0.02 -2.07", "B -0.14 -1.21 -0.26", "B -1.12 0.48 -0.26", "B 1.45 0.84 -1.07", "N 1.20 -1.99 -0.26", "N -1.12 2.04 -0.26", "N -2.48 -0.04 -0.02", "N -1.27 -2.13 -0.02", "N 2.59 0.07 -0.59", "N 1.35 2.21 -0.59", "B 2.49 -1.35 -0.37", "B 0.08 2.83 -0.37", "B -2.52 -1.45 0.06"], "next_states_found": [{"higher_by_eV": {"HSE06": 0.16}, "net_spin_μB": 1, "structure": "One Cu lies 1.96 Å along the normal from a site of N, with 3 B at 1.99 and 2.49 (×2) Å. Around a taken site of N, B–B has closed from 2.50 to 1.93 Å. The sheet bends by 0.5 Å across the cell."}]}], "run_times": ["r²SCAN+rVV10 single point in our DFT code (50 atoms): 9 s on 4 vCPUs (AMD EPYC).", "r²SCAN+rVV10 rough relaxations of the search, up to eight in turn, in our DFT code, 17 runs (50 atoms): 25 to 2,029 s each on 4 vCPUs (AMD EPYC, Intel Xeon).", "relaxations with a learned potential, and not DFT (50 atoms): 13 s on one shared H100.", "relaxations with the learned potential PET-MAD, and not DFT (50 atoms): 75 s on 16 vCPUs (Intel Xeon).", "r²SCAN+rVV10 single point in our DFT code, 6 runs (162 atoms): 28 to 145 s each on 16 vCPUs (AMD EPYC, Intel Xeon).", "r²SCAN+rVV10 relaxation in our DFT code, 9 runs (162 atoms): 182 to 3,491 s each on 16 vCPUs (AMD EPYC, Intel Xeon, Intel Xeon 6975P-C, Intel Xeon Platinum 8375C).", "HSE06 single point in our DFT code (162 atoms): 16 s on one H200.", "HSE06 relaxation in our DFT code, 4 runs (162 atoms): 228 to 1,410 s each on 16 vCPUs (AMD EPYC, Intel Xeon).", "HSE06 relaxation in our DFT code, 9 runs (162 atoms): 16 to 74 s each on one H100.", "HSE06 search for a lower electronic state in our DFT code, 5 runs (162 atoms): 33 to 210 s each on one H100.", "r²SCAN+rVV10 search for a lower electronic state in our DFT code, 4 runs (162 atoms): 139 to 289 s each on 16 vCPUs (AMD EPYC, Intel Xeon).", "screened hybrid single point in our DFT code (162 atoms): 33 s on one H200.", "screened hybrid single point with a search for a lower electronic state in our DFT code, 4 runs (162 atoms): 46 to 103 s each on one H100.", "rev-vdW-DF2 single point in our DFT code (162 atoms): 27 s on 16 vCPUs (AMD EPYC).", "rev-vdW-DF2 relaxation with a search for a lower electronic state in our DFT code, 4 runs (162 atoms): 97 to 487 s each on 16 vCPUs (AMD EPYC, Intel Xeon).", "r²SCAN+rVV10 spin–orbit single point in our DFT code (162 atoms): 14 s on one H200.", "r²SCAN+rVV10 spin–orbit single point with a search for a lower electronic state in our DFT code, 4 runs (162 atoms): 17 to 30 s each on one H100."]}